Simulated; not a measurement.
{"formula": "SrCu2GeSe4", "space_group": "Ama2", "property": "point defect", "of": {"defect": "Li on Sr's site"}, "method": {"name": "HSE06 supercell at one k-point, with the atoms held where r²SCAN left them after a search in PBEsol, and corrected for its size", "program": "VASP 6.6.1, with our DFT code for the band gap and the permittivities, and pydefect 0.10.1 for the correction"}, "notes": ["Charges from +1 to −1 were calculated, in a supercell of 48 atoms whose images lie 10.8 Å apart. There, at one mean-value k-point, away from Γ, VASP relaxed nine defect structures with PBEsol, and then, with r²SCAN, the best at each charge that the defect held. A relaxation stops, often at its first step in the second functional, once it is predicted to gain under 4 meV more in the first or 8 meV in the second, and that gain is counted. One that runs out of steps may have up to 50 meV left. The size correction (after Kumagai and Oba) uses a static permittivity of 11.5 to 12.7 by axis.", "Only the nearest neighbours are listed, so longer bonds may be left out.", "A shallow level's depth isn't the hybrid's own, since the model takes its mass and permittivity from the study in r²SCAN.", "The remaining notes are on the crystal's structure and ground state.", "r²SCAN puts Cu's and Ag's filled d levels too high, so such a compound's gap is typically 0.6 to 1.1 eV too narrow, and can close."], "caution": "Some of these results are doubtful; see the notes after them.", "values": {"host_band_gap_eV": 1.7, "stable_charges": [0, -1], "transition_levels": [{"charges": "0/-1", "above_valence_band_eV": 0.09, "below_conduction_band_eV": 1.61, "kind": "shallow acceptor"}]}, "structure": {"cell": {"a": 10.763, "b": 10.816, "c": 6.57}, "sites": [["Sr", "4a", 0, 0, 0], ["Cu", "8c", 0.1301, 0.2189, 0.4054], ["Ge", "4b", 0.25, 0.3536, 0.903], ["Se", "4b", 0.25, 0.0522, 0.2451], ["Se", "4b", 0.25, 0.3934, 0.2587], ["Se", "8c", 0.0765, 0.2471, 0.7589]], "relaxed_in": "r²SCAN", "starting_structure": "a calculated one from the Materials Project"}, "ground_state": {"method": "r²SCAN", "program": "our DFT code", "energy_above_hull_meV_per_atom": 12, "magnetic_order": "none"}, "notes_on_the_results": {"notes": ["VASP then ran HSE06 on two of the defect's structures and on the perfect cell, with the atoms held. Those are the states that were stable in r²SCAN or might become so, and the hybrid hasn't tested any other charge. The valence-band top is the perfect cell's highest level, moved by r²SCAN's step from its k-point to the true top, and the gap of 1.7 eV is HSE06's by our DFT code.", "As the Fermi level rises through the gap, the defect's charge goes from 0 to −1. (0/−1) is shallow: no deeper state of its hole was found, and a hydrogen-like model with a calculated band mass of 0.99 free-electron masses binds it by roughly 0.09 eV. No positive state was found to be stable in the gap.", "Counting from the valence-band top, the study from r²SCAN's energies, in the same gap, has (0/−1) shallow, about 0.09 eV from the valence-band top by a hydrogen-like model.", "At a charge of −1, it has 4 Se at 2.68 to 3.49 Å and 2 Cu at 2.93 to 3.11 Å, where Sr had 8 Se at 3.19 to 3.33 Å and 4 Cu at 3.40 to 3.83 Å (of which 2 Cu are now 3.99 to 4.28 Å away and 4 Se are now 3.40 to 3.99 Å away), and lies 0.8 Å off the site.", "In HSE06 some of the charge is in a band at a charge of 0, so that state is left out.", "These further numbers aren't settled. A state at a charge of 0 isn't counted, since some of the charge is in a band. If it is counted, then by HSE06's own states, at 0 and −1, (0/−1) lies 0.15 eV above the valence-band top. The energy of so spread a hole depends on the cell. At its one k-point, the perfect crystal's highest filled level lies 0.17 eV below the valence-band top, and the hole gains up to 0.11 eV by exchange with itself."], "on_the_method": {"known_error": "Only two deep acceptors' levels were checked, which were 0.06 and 0.13 eV deeper than measured."}}, "run_times": {"this_property": ["Our DFT code, r²SCAN single point (16 atoms, 32 k-points): 11 s on 4 vCPUs (Intel Xeon 6975P-C).", "Our DFT code, HSE06 single point with band energies (16 atoms, 63 k-points, bands at 3 k-points): 6.8 min on 16 vCPUs (Intel Xeon).", "Our DFT code, r²SCAN single point with band energies (16 atoms, 63 k-points, bands at 4 k-points): 29 s on 4 vCPUs (Intel Xeon).", "Our DFT code, r²SCAN DFPT Γ-point phonons, permittivity and Born charges with their ground state (16 atoms, 75 k-points, 320-point k-mesh for the density and further k-points of its own for the field's response): 8.2 min on 16 vCPUs (AMD EPYC).", "pydefect, finite-size charge corrections, 8 runs: 2 to 4 s each on 4 vCPUs, summing to 24 s.", "Its runs, timed or not, include those on the perfect crystal, and the semilocal search for the defect's structures."]}}